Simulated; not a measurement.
{"formula": "YPtF7", "space_group": "P2_1/c", "property": "effective masses", "method": {"name": "r²SCAN without spin–orbit coupling or phonons, as the bare bands' conductivity masses, averaged over each edge's carriers at 300 K", "program": "The DFT code and BoltzTraP2 26.3.1"}, "notes": ["A carrier's mass is the harmonic mean over directions.", "The distance to the next band is the least at one k-point, among the states within 0.1 eV of the edge.", "Spin–orbit coupling on its heavy atoms can change the masses markedly.", "Coordinates of k are in the reciprocal axes of the conventional cell.", "The remaining notes are on the crystal's structure and ground state.", "In our tests on compounds of Rh, Ir, Pd, Pt or Au with oxygen or a halogen, the gap in r²SCAN was typically 30 to 50% narrower than HSE06's, which may itself be too wide.", "With spin–orbit coupling a gap in r²SCAN is usually too narrow, so it needn't be nearer the real one than the gap without."], "caution": "Some of these results are doubtful; see the notes after them.", "values": {"electron_mass_mₑ": 6.5, "electron_masses_by_direction_mₑ": {"at 12° from c": 3.3, "at 12° from the normal to the bc plane": 11, "along b": 16}, "electron_density_of_states_mass_mₑ": 9.1, "effective_density_of_conduction_states_at_300_K_per_cm3": 6.9e+20, "conduction_bottom_at": "Γ", "distance_to_the_next_conduction_band_eV": 0.0, "hole_mass_mₑ": 8.2, "hole_masses_by_direction_mₑ": {"at 11° from the normal to the bc plane": 5.2, "along b": 10, "at 11° from c": 14}, "hole_density_of_states_mass_mₑ": 14, "effective_density_of_valence_states_at_300_K_per_cm3": 1.3e+21, "valence_top_at": "near k = (0.5, 0.39, 0)", "distance_to_the_next_valence_band_eV": 0.0}, "structure": {"cell": {"a": 8.784, "b": 5.442, "c": 11.871, "beta": 117.69}, "sites": [["Y", "4e", 0.1865, 0.2386, 0.264], ["Pt", "4e", 0.2718, 0.7418, 0.0426], ["F", "4e", 0.0234, 0.7462, 0.95], ["F", "4e", 0.0341, 0.5949, 0.7315], ["F", "4e", 0.2557, 0.5556, 0.1759], ["F", "4e", 0.2749, 0.0626, 0.4582], ["F", "4e", 0.2764, 0.0383, 0.1342], ["F", "4e", 0.294, 0.5664, 0.4136], ["F", "4e", 0.4797, 0.2254, 0.3606]], "relaxed_in": "r²SCAN", "starting_structure": "a calculated one from the Materials Project"}, "ground_state": {"method": "r²SCAN", "program": "dft", "energy_above_hull_meV_per_atom": 0, "magnetic_order": "none"}, "notes_on_the_results": {"notes": ["The valence band comes within 0.02 eV of its top at Γ too.", "The remaining notes are on the crystal's structure and ground state.", "The ground state's band edges weren't searched for again with spin–orbit coupling, so its gap with that may be too wide."], "on_the_method": {"known_error": "We have no test on bands as narrow as its electrons' and holes', whose masses depend strongly on the functional, and whose real carriers often hop as small polarons."}}, "run_times": {"this_property": ["r²SCAN single point with band energies, 5 runs (36 atoms, 24 k-points): from 14 s (bands at 39 k-points) to 64 s (bands at 320 k-points) on 16 vCPUs (AMD EPYC), summing to 3.7 min.", "r²SCAN single point with band energies (36 atoms, 24 k-points, bands at 1 k-point): 20 s on 4 vCPUs (AMD EPYC).", "BoltzTraP2, band interpolation and Boltzmann transport (36 atoms, 20 bands, 450 irreducible k-points): 10 s on 4 vCPUs (AMD EPYC).", "Together these used 61 vCPU-minutes."]}}